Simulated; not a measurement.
{"formula": "LiLa4AuO8", "space_group": "Cmmm", "property": "large polarons", "method": {"name": "r²SCAN, by Fröhlich's model and Feynman's solution of it, from the band masses, the Born charges and the vibrations at Γ", "program": "dft", "known_error": "In our tests on six simple semiconductors and halides, the electrons' coupling lay within 20% of the value that follows from measurements in five (listed by Devreese, arXiv:cond-mat/0004497) and was half of it in CuCl (whose measured phonon we took from memory), and holes, edges of d or f bands and compounds of Pb, Bi or Po weren't tested."}, "notes": ["Spin–orbit coupling is left out. Where an edge is made of the levels of Au, other than s levels, it can change that carrier's mass severalfold, and the other values change with the mass.", "Masses are in electron masses, at the polar phonons' energy from each band edge, and α is the Fröhlich coupling. The model leaves out short-range forces, which can trap a carrier whatever its α.", "Here k is in the reciprocal vectors of the cell that is given.", "The remaining notes are on the crystal's structure and ground state.", "In our tests on compounds of Rh, Ir, Pd, Pt or Au with oxygen or a halogen, the gap in r²SCAN was typically 30 to 50% narrower than HSE06's, which may itself be too wide."], "values": {"electron_frohlich_coupling": null, "electron_polaron_binding_meV": null, "electron_polaron_mass_m_e": null, "hole_frohlich_coupling": 6.76, "hole_polaron_binding_meV": null, "hole_polaron_mass_m_e": null, "mean_longitudinal_polar_phonon_meV": 57}, "structure": {"cell": {"a": 5.753, "b": 12.485, "c": 5.753}, "sites": [["Li", "2a", 0, 0, 0], ["La", "4i", 0, 0.351, 0], ["La", "4j", 0, 0.1496, 0.5], ["Au", "2c", 0.5, 0, 0.5], ["O", "8m", 0.25, 0.25, 0.2493], ["O", "8o", 0.2525, 0, 0.2526]], "relaxed_in": "r²SCAN", "starting_structure": "a measured one from the Crystallography Open Database"}, "ground_state": {"method": "r²SCAN", "program": "dft", "energy_above_hull_meV_per_atom": 0, "magnetic_order": "none"}, "notes_on_the_results": {"notes": ["ε∞ is 4.50 and ε₀ is 19.0, and 1/ε∞ − 1/ε₀, as a mean over directions, is 0.170. The longitudinal polar modes that screen most lie between 53 and 77 meV.", "Electrons, at the zone-boundary point k = (0.5, 0.5, 0.5): by our interpolation, one of their bands is flat, or curves the other way, in some direction, so no mass is given, and the model isn't applied.", "Holes, at the zone-boundary point k = (0.5, 0.5, 0.5): the conductivity mass is 4.5, and α uses ⟨√m⟩² = 6.1. Summed over the polar modes, α is 6.76, and with a mean phonon of 56 meV the length √(ħ/2mω) is 3.4 Å. The polaron is bound by 433 meV, and its mass is 130. With the band's anisotropy, the coupling adds to the polaron's mass, to first order, as α = 9.07 would in a round band. By direction and band, the masses run from about 2.7 to 140 or more, so one mass stands for them only roughly. The polaron's binding and mass count as no value, since so strongly coupled a carrier may well trap itself and hop, which a large polaron's model doesn't describe.", "Each band within 0.12 eV of an edge is calculated out to 0.4 Å⁻¹ from it, and interpolated smoothly between the calculated directions. The conductivity mass is from the carriers' mean squared speed in those bands, by Boltzmann's weights. Their kT is set to two fifths of the phonons' energy, so that a parabolic band's current would be carried at that energy.", "For the coupling and the range of masses, a band is taken as a parabola in each direction, which understates α and the polaron's mass where it flattens further out. Where it doesn't reach the phonons' energy, the parabola is fitted where it comes nearest to that, and is rough. In the coupling, a split-off band counts by its Boltzmann factor at 300 K, or is left out if it's over 0.04 eV away and flat in some direction. A polaron's mass is the conductivity mass times the factor that Feynman's whole solution gives for the ellipsoid that best fits its band."]}, "run_times": {"this_property": ["r²SCAN DFPT Γ-point phonons, permittivity and Born charges with their ground state (14 atoms, 96 k-points, further k-points of its own for the field's response): 37 s on 16 vCPUs (AMD EPYC).", "r²SCAN single point with band energies (14 atoms, 48 k-points, bands at 91 k-points): 9 s on 16 vCPUs (AMD EPYC).", "r²SCAN single point with band energies (14 atoms, 48 k-points, bands at 169 k-points): 44 s on 4 vCPUs (Intel Xeon).", "Together these used 15 vCPU-minutes."]}}